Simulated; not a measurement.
{"formula": "NiGe2", "space_group": "Cmce", "property": "dilute substitutional solute", "of": {"solute": "Ca"}, "method": {"name": "r²SCAN supercell, relaxed in a fixed cell and corrected for its strain", "program": "dft", "known_error": "In pure non-magnetic metals, plain r²SCAN missed 22 measured heats of solution by 0.13 eV on average and up to 0.5, 32 changes of volume by 0.6 Å³ and up to 3.8, with transition metals' the worst, and 18 bindings with a vacancy by 0.07 eV and up to 0.2, and all three heats at saturation were 0.3 to 0.7 eV too high; no compound was checked."}, "notes": ["One atom of Ca took the place of one of Ge or Ni in a supercell of 72 atoms that repeats every 10.8 Å, and the atoms were relaxed in the fixed cell. Each of three unlike sites was calculated.", "An element's sites are numbered in the order in which the structure lists them.", "The remaining notes are on the crystal's structure and ground state.", "A real form can lie above another if it is made at high pressure or temperature. DFT can also misrank two forms, as r²SCAN puts rutile above anatase, and hcp Co above bcc."], "values": {"replaces": "Ge", "site": ["Ge", "8e", 0.25, 0.2445, 0.25], "heat_of_solution_from_its_element_eV": -0.64, "chemical_potential_of_the_replaced_atom_for_that_heat_from_its_element_eV": 0.0, "heat_of_solution_at_saturation_eV": 1.11, "change_of_volume_Å3_per_solute_atom": 9.4}, "structure": {"cell": {"a": 10.806, "b": 5.74, "c": 5.731}, "sites": [["Ni", "8d", 0.1156, 0, 0], ["Ge", "8e", 0.25, 0.2445, 0.25], ["Ge", "8f", 0, 0.1546, 0.3434]], "relaxed_in": "r²SCAN", "starting_structure": "a calculated one from the Materials Project"}, "ground_state": {"method": "r²SCAN", "program": "dft", "energy_above_hull_meV_per_atom": 89, "magnetic_order": "none"}, "notes_on_the_results": {"notes": ["Its heat of solution on Ge1 is −0.64 eV, counted from fcc Ca (space group Fm-3m), so dissolving it gives off heat. By these energies the host lies above a mixture of other phases, and so can't grow in equilibrium. The conditions that those would set stand in for its growth, with a chemical potential, counted from the element at 0 K, of 0.00 eV for Ge. The heat would be −0.63 eV on Ge2 and 1.49 eV on Ni. At saturation the heat on Ge1 is 1.11 eV, with chemical potentials, counted from the elements at 0 K, of −1.75 eV for Ca and 0.00 eV for Ge, in equilibrium with elemental Ge, solid NiGe from the Materials Project and solid CaNiGe₂ from the Materials Project. The higher the heat at saturation, the less dissolves. The host lies 89 meV per atom above its competing phases of other formulas, and is taken as level with them for the chemical potentials, which is a convention: setting them by the host and some of those phases could move a heat by many times that much.", "With the Ca on Ge1, relaxing moves the nearest atoms: 4 Ni by 0.20 Å outwards on average; 6 Ge by between 0.03 Å inwards and 0.10 Å outwards. The Ca ends 0.11 Å off the site, and as nearest neighbours has 4 Ni at 2.67 to 2.72 Å and 6 Ge at 2.86 to 2.96 Å. By the cell's stress and the host's bulk modulus, each atom of Ca would swell the crystal by 9.4 Å³, or 64% of a mean atom's volume. For the fixed cell's strain, 0.02 eV has been taken off its energy there. For a large misfit, larger cells changed the heats by up to 0.2 eV in our three tests, and may change them by more. This state has no moments, and no run started with one on the solute.", "On Ge2 the Ca would change the volume by +11.0 Å³, ends 0.56 Å off the site, and has 5 Ge at 2.80 to 2.97 Å and 4 Ni at 2.88 Å. On Ni it would change the volume by +25.5 Å³, ends 0.62 Å off the site, and has 8 Ge at 2.69 to 2.92 Å and 1 Ni at 2.99 Å.", "No site between the atoms was calculated. Each cell was relaxed again after the Ca had been pushed 0.3 Å off its place, so that no symmetry could hold it. That gained no more than 0.02 eV. A lower form may still have been missed. Zero-point motion and the entropy of vibrations are left out.", "The remaining notes are on the crystal's structure and ground state.", "Another structure of this formula, one built by analogy with a form of NiSi₂, in space group Fm-3m, lies 26 meV per atom below the crystal."]}, "run_times": {"this_property": ["Choice of a supercell: 3 s on 16 vCPUs (AMD EPYC).", "r²SCAN single point (12 atoms, 864 k-points): 17 s on 16 vCPUs (AMD EPYC).", "r²SCAN single point, 8 runs: from 12 s (12 atoms, 864 k-points) to 4.5 min (72 atoms, 144 k-points) on 16 vCPUs (AMD EPYC), summing to 18 min.", "r²SCAN relaxation in a fixed cell, 9 runs (72 atoms, 16 k-points): from 59 s (4 steps) to 2.4 min (5 steps) on 16 vCPUs, summing to 15 min.", "Together these used 8.9 vCPU-hours.", "Its runs, timed or not, include those on the perfect crystal, but not any shared ones behind its elements' energies and its competing phases."]}}